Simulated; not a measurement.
{"formula": "C26H20N2O8", "space_group": "P-1", "property": "spin–orbit splittings at the band edges", "method": {"name": "r²SCAN with spin–orbit coupling", "program": "dft", "known_error": "In our tests on 11 semiconductors with no atom heavier than tellurium, r²SCAN's split-off energies were typically 5% under the measured ones (in Carrier and Wei, arXiv:cond-mat/0403409), while its gaps are usually too narrow, and its spin splittings have had only one test against measurement (Sakano et al., arXiv:1205.3005)."}, "notes": ["The bands, and so the gap, were made self-consistent with spin–orbit coupling, with no atom moved.", "The crystal has an inversion, which with time reversal keeps every level twofold, so no band's spins are split.", "Coordinates of k are in the reciprocal axes of the conventional cell.", "The remaining notes are on the crystal's structure and ground state.", "In a crystal of molecules, the gap in r²SCAN+rVV10 was typically 35 to 45% narrower than by G₀W₀ in our tests."], "values": {"r²SCAN_gap_without_the_coupling_eV": 2.93, "r²SCAN_gap_with_the_coupling_eV": 2.93, "valence_top_at": "near k = (−0.5, 0.08, 0.48)", "conduction_bottom_at": "zone-boundary point k = (0.5, −0.5, 0.5)", "valence_spin_splitting_meV": 0, "valence_spin_splitting_coefficient_α_eV_Å": 0, "conduction_spin_splitting_meV": 0, "conduction_spin_splitting_coefficient_α_eV_Å": 0}, "structure": {"cell": {"a": 4.639, "b": 6.835, "c": 16.662, "alpha": 99.22, "beta": 90.84, "gamma": 95.96}, "sites": [["C", "2i", 0.0445, 0.394, 0.2797], ["C", "2i", 0.1069, 0.9717, 0.5282], ["C", "2i", 0.1622, 0.5548, 0.7808], ["C", "2i", 0.1579, 0.3572, 0.7931], ["C", "2i", 0.1883, 0.7777, 0.5194], ["C", "2i", 0.2391, 0.1099, 0.5926], ["C", "2i", 0.2516, 0.1959, 0.0667], ["C", "2i", 0.3549, 0.7015, 0.8264], ["C", "2i", 0.3449, 0.3071, 0.8504], ["C", "2i", 0.3933, 0.7328, 0.5729], ["C", "2i", 0.4603, 0.547, 0.1046], ["C", "2i", 0.456, 0.3491, 0.1164], ["C", "2i", 0.4458, 0.0529, 0.6423], ["H", "2i", 0.0052, 0.2438, 0.758], ["H", "2i", 0.1018, 0.6625, 0.4702], ["H", "2i", 0.1308, 0.9165, 0.0394], ["H", "2i", 0.1848, 0.2618, 0.6052], ["H", "2i", 0.2333, 0.1798, 0.3136], ["H", "2i", 0.3107, 0.5831, 0.0599], ["H", "2i", 0.359, 0.8542, 0.8166], ["H", "2i", 0.3388, 0.1547, 0.8608], ["H", "2i", 0.4622, 0.5844, 0.5684], ["H", "2i", 0.4437, 0.8393, 0.3094], ["O", "2i", 0.0674, 0.2022, 0.2732], ["O", "2i", 0.0752, 0.2398, 0.0181], ["O", "2i", 0.1815, 0.5215, 0.3304], ["O", "2i", 0.2743, 0.0117, 0.0775], ["N", "2i", 0.4771, 0.1318, 0.3673]], "relaxed_in": "r²SCAN+rVV10", "starting_structure": "a measured one from the Crystallography Open Database"}, "ground_state": {"method": "r²SCAN+rVV10", "program": "dft", "energy_above_hull_meV_per_atom": 191, "magnetic_order": "none"}, "notes_on_the_results": {"notes": ["Without the coupling, neither edge is a threefold level that lies clear of the other bands, so no split-off energy is given.", "The remaining notes are on the crystal's structure and ground state.", "Its volume ends 8% smaller than in the measured structure from which it began. The calculation leaves out thermal and zero-point expansion."]}, "run_times": {"this_property": ["r²SCAN single point, 2 runs (56 atoms): 11 s (24 k-points) and 12 s (80 k-points) on 16 vCPUs.", "r²SCAN single point with band energies, 2 runs (56 atoms, 24 k-points): 11 s (bands at 67 k-points) and 14 s (bands at 77 k-points) on 16 vCPUs (AMD EPYC).", "r²SCAN+SOC single point with band energies (56 atoms, 24 k-points, with a search for the band edges over many further k-points): 34 s on 16 vCPUs (Intel Xeon).", "Together these used 22 vCPU-minutes."]}}